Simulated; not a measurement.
{"formula": "Li2LaAcF8", "space_group": "I-4", "property": "spin–orbit splittings at the band edges", "method": {"name": "r²SCAN with spin–orbit coupling", "program": "dft", "known_error": "In our tests on 11 semiconductors with no atom heavier than tellurium, r²SCAN's split-off energies were typically 5% under the measured ones (in Carrier and Wei, arXiv:cond-mat/0403409), while its gaps are usually too narrow, and its spin splittings have had only one test against measurement (Sakano et al., arXiv:1205.3005)."}, "notes": ["The bands, and so the gap, were made self-consistent with spin–orbit coupling, with no atom moved.", "Coordinates of k are in the reciprocal axes of the conventional cell.", "The remaining notes are on the crystal's structure and ground state.", "The gap of a halide in r²SCAN is typically 25 to 35% too narrow, by our tests.", "With spin–orbit coupling a gap in r²SCAN is usually too narrow, so it needn't be nearer the real one than the gap without."], "caution": "Some of these results are doubtful; see the notes after them.", "structure": {"cell": {"a": 5.349, "c": 11.914}, "sites": [["Li", "2a", 0, 0, 0], ["Li", "2c", 0, 0.5, 0.25], ["La", "2b", 0, 0, 0.5], ["Ac", "2d", 0, 0.5, 0.75], ["F", "8g", 0.1388, 0.2289, 0.3312], ["F", "8g", 0.1512, 0.7277, 0.9242]], "relaxed_in": "r²SCAN", "starting_structure": "a calculated one from the Alexandria database"}, "values": {"r²SCAN_gap_without_the_coupling_eV": 7.54, "r²SCAN_gap_with_the_coupling_eV": 7.35, "valence_top_at": "near k = (0.26, 0.58, 0.01)", "conduction_bottom_at": "near k = (0.33, 0.29, 0.04)", "valence_spin_splitting_meV": 73, "conduction_spin_splitting_meV": 21}, "ground_state": {"method": "r²SCAN", "program": "dft", "energy_above_hull_meV_per_atom": 59, "magnetic_order": "none"}, "notes_on_the_results": {"notes": ["Without the coupling, the valence edge at Γ has three levels within 51 meV. With it, the second pair of levels there lies 2.7 meV lower than the first, and the third 192 meV lower. The closest fit to one threefold level has a split-off energy of 185 meV. That doesn't count as a value, since without the coupling another level lies only 155 meV beyond them, and may be among those pairs.", "Without the coupling, the conduction edge isn't a threefold level that lies clear of the other bands, so it gets no split-off energy.", "Spins at the valence edge: the band's two branches lie 73 meV apart. The edge is a valley away from the k-points at which time reversal makes them meet, so it has no linear coefficient.", "Spins at the conduction edge: the band's two branches lie 21 meV apart. The edge is a valley away from the k-points at which time reversal makes them meet, so it has no linear coefficient."]}, "run_times": {"this_property": ["r²SCAN+SOC single point with band energies (12 atoms, 75 k-points, with a search for the band edges over many further k-points): 2.3 min on 16 vCPUs (Intel Xeon)."]}}